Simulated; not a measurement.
{"formula": "C13H17N3O", "space_group": "P2_1", "property": "orbital make-up of the electronic states", "method": {"name": "r²SCAN+rVV10, with Löwdin's projections of the states", "program": "our DFT code", "known_error": "In our tests on 61 crystals, our DFT code and VASP agreed within 0.05 eV on a centre and 1 point on a share nine times in ten, but another choice of orbitals often changes a share by 10 to 60% of itself, and typically moves a centre by 0.1 eV, or by 0.3 for an early metal's d and 0.7 for a metal's p."}, "notes": ["Our DFT code projects the states on free atoms' orbitals, made orthogonal by Löwdin's method, and our own script averages over energy, so counts and shares are approximate.", "A shell's centre is the mean energy of the middle 80% of its filled states, over all its element's atoms, and its marks are the means around their 10% and 90% points. Its count includes its share of the bonds, so a formally empty shell has one too.", "Energies are from the valence-band top, and states are counted down to −12 eV. A shell may have gaps between its marks, so its centre is a mean and needn't be a level. Weight in a distant band can pull a mark far out, and the centre too.", "The shares of the highest filled and the lowest empty state are means over any states that are degenerate with them. Those within 0.3 eV can differ, since a flatter band nearby can outweigh that state.", "The rest of the states lies in shells that aren't named, such as most elements' outer s, or in no orbital, as between the atoms.", "The remaining notes are on the crystal's structure and ground state.", "In a crystal of molecules, the gap in r²SCAN+rVV10 was typically 35 to 45% narrower than by G₀W₀ in our tests."], "caution": "Some of these results are doubtful; see the notes after them.", "values": {"filled_shells": {"C 2p": {"electrons_per_atom": 2.8, "centre_eV": -5.2, "lower_mark_eV": -9.2, "upper_mark_eV": -1.5}, "H 1s": {"electrons_per_atom": 0.7, "centre_eV": -5.58, "lower_mark_eV": -10.1, "upper_mark_eV": -2.4}, "O 2p": {"electrons_per_atom": 4.5, "centre_eV": -3.87, "lower_mark_eV": -8.8, "upper_mark_eV": -0.9}, "N 2p": {"electrons_per_atom": 3.5, "centre_eV": -4.24, "lower_mark_eV": -9.7, "upper_mark_eV": -0.2}}, "shares_within_0.3_eV_of_the_valence_band_top_percent": {"N 2p": 59, "H 1s": 19, "C 2p": 13, "O 2p": 2, "the rest": 7}, "shares_within_0.3_eV_of_the_conduction_band_bottom_percent": {"C 2p": 86, "N 2p": 6, "H 1s": 1, "the rest": 6}, "shares_of_the_highest_filled_state_percent": {"N 2p": 54, "H 1s": 19, "C 2p": 18, "O 2p": 3, "the rest": 6}, "shares_of_the_lowest_empty_state_percent": {"C 2p": 84, "N 2p": 8, "H 1s": 2, "the rest": 6}}, "structure": {"cell": {"a": 6.316, "b": 8.515, "c": 10.793, "beta": 93.47}, "sites": [["C", "2a", 0.0432, 0.0036, 0.3395], ["C", "2a", 0.1066, 0.3967, 0.8504], ["C", "2a", 0.14, 0.3058, 0.0348], ["C", "2a", 0.1345, 0.4513, 0.7305], ["C", "2a", 0.0994, 0.8908, 0.1055], ["C", "2a", 0.2439, 0.5613, 0.3507], ["C", "2a", 0.246, 1, 0.2927], ["C", "2a", 0.237, 0.8006, 0.9016], ["C", "2a", 0.2787, 0.942, 0.1751], ["C", "2a", 0.3224, 0.9545, 0.8531], ["C", "2a", 0.4039, 0.5768, 0.2526], ["C", "2a", 0.3882, 0.8765, 0.6431], ["C", "2a", 0.4426, 0.3648, 0.45], ["H", "2a", 0.0236, 0.0481, 0.4322], ["H", "2a", 0.122, 0.4744, 0.321], ["H", "2a", 0.2043, 0.2614, 0.1232], ["H", "2a", 0.167, 0.674, 0.3658], ["H", "2a", 0.1663, 0.7279, 0.827], ["H", "2a", 0.1891, 0.0271, 0.8142], ["H", "2a", 0.2896, 0.4549, 0.693], ["H", "2a", 0.2639, 0.959, 0.6067], ["H", "2a", 0.3222, 0.608, 0.1637], ["H", "2a", 0.3214, 0.2788, 0.4187], ["H", "2a", 0.3147, 0.7613, 0.6528], ["H", "2a", 0.3803, 0.043, 0.3502], ["H", "2a", 0.3664, 0.7344, 0.949], ["H", "2a", 0.3967, 0.0206, 0.9308], ["H", "2a", 0.4351, 0.9345, 0.1393], ["H", "2a", 0.5123, 0.3283, 0.5401], ["H", "2a", 0.5148, 0.6736, 0.2783], ["O", "2a", 0.3436, 0.5131, 0.4663], ["N", "2a", 0.0728, 0.8289, 0.9876], ["N", "2a", 0.2533, 0.344, 0.9413], ["N", "2a", 0.4812, 0.9301, 0.763]], "relaxed_in": "r²SCAN+rVV10", "starting_structure": "a measured one from the Crystallography Open Database"}, "ground_state": {"method": "r²SCAN+rVV10", "program": "our DFT code", "energy_above_hull_meV_per_atom": 177, "magnetic_order": "none"}, "notes_on_the_results": {"notes": ["What a shell has below the lowest energy that is counted, as in the 2s bands of N, O and F, is left out, so its count can be short. That limit may run through a band here, so the marks and centres of H 1s may depend on it.", "The remaining notes are on the crystal's structure and ground state.", "Its volume ends 6% smaller than in the measured structure from which it began. The calculation leaves out thermal and zero-point expansion."]}, "run_times": {"this_property": ["Our DFT code, r²SCAN+rVV10 single point with density of states (68 atoms, 36 k-points, 378-point k-mesh for the density of states): 2.2 min on 16 vCPUs (AMD EPYC)."]}}